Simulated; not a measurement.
{"formula": "Nd(NO3)3·6H2O", "space_group": "P-1", "property": "electric field gradients and quadrupole couplings", "method": {"name": "r²SCAN+rVV10", "program": "our DFT code", "known_error": "In our tests on 74 crystals, 83 quadrupole couplings of various elements lay typically 10% from the measured ones, and within 25% four times in five, though small ones can be far off."}, "notes": ["The gradients are for atoms at rest. Vzz is the tensor's principal value of largest size. A coupling is the size of eQVzz/h, for the isotope's tabulated quadrupole moment Q (Stone, IAEA, INDC(NDS)-0833, 2021). A site's number counts its element's sites in the structure's order.", "Our tests had no ²H, and no ¹⁴N in a molecule. Where water or a CH₃, NH₃ or NH₄ group turns, a measured coupling is an average, and can be far smaller.", "Any hyperfine field from the 4f moments of Nd is left out.", "The remaining notes are on the crystal's structure and ground state.", "Nd is calculated as trivalent, with its 4f electrons held in the core, so their moment and levels are left out. Its PAW file is pslibrary's, regenerated with an added f projector that was set by agreement with VASP.", "The gap in r²SCAN+rVV10 is usually too narrow, but the 4f levels that are left out, above all Pr's and Tb's, can really lie inside a wide gap, and make the real one narrower still."], "caution": "Some of these results are doubtful; see the notes after them.", "values": {"sites": {"N1": {"Vzz_1e21_V_per_m2": 0.62, "asymmetry": 0.48, "Vzz_axis": "towards a neighbouring O", "isotope": "14N", "quadrupole_coupling_size_MHz": 0.306, "highest_NQR_line_MHz": 0.266}, "N2": {"Vzz_1e21_V_per_m2": -0.45, "asymmetry": 0.87, "Vzz_axis": "at 79° to its shortest bond (to O)", "isotope": "14N", "quadrupole_coupling_size_MHz": 0.224, "highest_NQR_line_MHz": 0.217}, "N3": {"Vzz_1e21_V_per_m2": 0.28, "asymmetry": 0.95, "Vzz_axis": "at 85° to its shortest bond (to O)", "isotope": "14N", "quadrupole_coupling_size_MHz": 0.138, "highest_NQR_line_MHz": 0.136}, "H1": {"Vzz_1e21_V_per_m2": 3.93, "asymmetry": 0.12, "isotope": "2H", "quadrupole_coupling_size_MHz": 0.272, "highest_NQR_line_MHz": 0.212}, "H2": {"Vzz_1e21_V_per_m2": 3.94, "asymmetry": 0.12, "isotope": "2H", "quadrupole_coupling_size_MHz": 0.272, "highest_NQR_line_MHz": 0.213}, "H3": {"Vzz_1e21_V_per_m2": 3.44, "asymmetry": 0.13, "isotope": "2H", "quadrupole_coupling_size_MHz": 0.238, "highest_NQR_line_MHz": 0.186}, "H4": {"Vzz_1e21_V_per_m2": 3.96, "asymmetry": 0.08, "isotope": "2H", "quadrupole_coupling_size_MHz": 0.274, "highest_NQR_line_MHz": 0.211}, "H5": {"Vzz_1e21_V_per_m2": 3.98, "asymmetry": 0.13, "isotope": "2H", "quadrupole_coupling_size_MHz": 0.275, "highest_NQR_line_MHz": 0.215}, "H6": {"Vzz_1e21_V_per_m2": 2.98, "asymmetry": 0.16, "isotope": "2H", "quadrupole_coupling_size_MHz": 0.206, "highest_NQR_line_MHz": 0.163}, "H7": {"Vzz_1e21_V_per_m2": 3.78, "asymmetry": 0.14, "isotope": "2H", "quadrupole_coupling_size_MHz": 0.262, "highest_NQR_line_MHz": 0.205}, "H8": {"Vzz_1e21_V_per_m2": 3.12, "asymmetry": 0.13, "isotope": "2H", "quadrupole_coupling_size_MHz": 0.216, "highest_NQR_line_MHz": 0.169}, "H9": {"Vzz_1e21_V_per_m2": 3.21, "asymmetry": 0.12, "isotope": "2H", "quadrupole_coupling_size_MHz": 0.222, "highest_NQR_line_MHz": 0.173}, "H10": {"Vzz_1e21_V_per_m2": 3.54, "asymmetry": 0.13, "isotope": "2H", "quadrupole_coupling_size_MHz": 0.245, "highest_NQR_line_MHz": 0.191}, "H11": {"Vzz_1e21_V_per_m2": 4.13, "asymmetry": 0.09, "isotope": "2H", "quadrupole_coupling_size_MHz": 0.285, "highest_NQR_line_MHz": 0.221}, "H12": {"Vzz_1e21_V_per_m2": 3.1, "asymmetry": 0.15, "isotope": "2H", "quadrupole_coupling_size_MHz": 0.214, "highest_NQR_line_MHz": 0.169}, "Nd": {"Vzz_1e21_V_per_m2": null}, "O1": {"Vzz_1e21_V_per_m2": 20.6, "asymmetry": 0.88, "isotope": "17O", "quadrupole_coupling_size_MHz": 12.7, "highest_NQR_line_MHz": 3.43}, "O2": {"Vzz_1e21_V_per_m2": 19.9, "asymmetry": 0.99, "isotope": "17O", "quadrupole_coupling_size_MHz": 12.3, "highest_NQR_line_MHz": 3.27}, "O3": {"Vzz_1e21_V_per_m2": 21.8, "asymmetry": 0.65, "isotope": "17O", "quadrupole_coupling_size_MHz": 13.5, "highest_NQR_line_MHz": 3.78}, "O4": {"Vzz_1e21_V_per_m2": 22.3, "asymmetry": 0.58, "isotope": "17O", "quadrupole_coupling_size_MHz": 13.8, "highest_NQR_line_MHz": 3.91}, "O5": {"Vzz_1e21_V_per_m2": 21.5, "asymmetry": 0.67, "isotope": "17O", "quadrupole_coupling_size_MHz": 13.3, "highest_NQR_line_MHz": 3.72}, "O6": {"Vzz_1e21_V_per_m2": 21.5, "asymmetry": 0.67, "isotope": "17O", "quadrupole_coupling_size_MHz": 13.3, "highest_NQR_line_MHz": 3.72}, "O7": {"Vzz_1e21_V_per_m2": 21.1, "asymmetry": 0.73, "isotope": "17O", "quadrupole_coupling_size_MHz": 13.0, "highest_NQR_line_MHz": 3.6}, "O8": {"Vzz_1e21_V_per_m2": 21.1, "asymmetry": 0.66, "isotope": "17O", "quadrupole_coupling_size_MHz": 13.0, "highest_NQR_line_MHz": 3.65}, "O9": {"Vzz_1e21_V_per_m2": -14.0, "asymmetry": 0.74, "isotope": "17O", "quadrupole_coupling_size_MHz": 8.66, "highest_NQR_line_MHz": 2.39}, "O10": {"Vzz_1e21_V_per_m2": -14.3, "asymmetry": 0.74, "isotope": "17O", "quadrupole_coupling_size_MHz": 8.86, "highest_NQR_line_MHz": 2.45}, "O11": {"Vzz_1e21_V_per_m2": 20.6, "asymmetry": 0.96, "isotope": "17O", "quadrupole_coupling_size_MHz": 12.7, "highest_NQR_line_MHz": 3.39}, "O12": {"Vzz_1e21_V_per_m2": -11.7, "asymmetry": 0.81, "isotope": "17O", "quadrupole_coupling_size_MHz": 7.24, "highest_NQR_line_MHz": 1.97}, "O13": {"Vzz_1e21_V_per_m2": -13.4, "asymmetry": 0.81, "isotope": "17O", "quadrupole_coupling_size_MHz": 8.26, "highest_NQR_line_MHz": 2.25}, "O14": {"Vzz_1e21_V_per_m2": -12.9, "asymmetry": 0.87, "isotope": "17O", "quadrupole_coupling_size_MHz": 7.98, "highest_NQR_line_MHz": 2.16}, "O15": {"Vzz_1e21_V_per_m2": -15.2, "asymmetry": 0.74, "isotope": "17O", "quadrupole_coupling_size_MHz": 9.39, "highest_NQR_line_MHz": 2.59}}}, "structure": {"cell": {"a": 6.556, "b": 8.952, "c": 11.543, "alpha": 69.16, "beta": 88.23, "gamma": 70.55}, "sites": [["N", "2i", 0.0735, 0.1667, 0.1748], ["N", "2i", 0.0653, 0.1635, 0.5059], ["N", "2i", 0.1804, 0.2689, 0.8151], ["H", "2i", 0.2016, 0.5342, 0.4908], ["H", "2i", 0.2196, 0.5302, 0.9843], ["H", "2i", 0.2409, 0.8409, 0.9376], ["H", "2i", 0.4572, 0.8706, 0.2993], ["H", "2i", 0.3016, 0.749, 0.7124], ["H", "2i", 0.3944, 0.3595, 0.527], ["H", "2i", 0.3667, 0.8937, 0.6131], ["H", "2i", 0.382, 0.6792, 0.133], ["H", "2i", 0.3951, 0.6628, 0.2746], ["H", "2i", 0.2748, 0.8329, 0.3814], ["H", "2i", 0.4208, 0.8969, 0.9728], ["H", "2i", 0.4132, 0.3563, 0.0444], ["Nd", "2i", 0.1956, 0.4034, 0.2742], ["O", "2i", 0.0039, 0.0728, 0.5976], ["O", "2i", 0.0311, 0.0739, 0.1302], ["O", "2i", 0.0641, 0.6933, 0.565], ["O", "2i", 0.0732, 0.6966, 0.8239], ["O", "2i", 0.0895, 0.3399, 0.8894], ["O", "2i", 0.1018, 0.3401, 0.7023], ["O", "2i", 0.2606, 0.1336, 0.2216], ["O", "2i", 0.2577, 0.1161, 0.4791], ["O", "2i", 0.2842, 0.4479, 0.4587], ["O", "2i", 0.2993, 0.4472, 0.0629], ["O", "2i", 0.3402, 0.1372, 0.8502], ["O", "2i", 0.3878, 0.6018, 0.2195], ["O", "2i", 0.3846, 0.7968, 0.9836], ["O", "2i", 0.419, 0.7792, 0.3599], ["O", "2i", 0.4237, 0.7781, 0.674]], "relaxed_in": "r²SCAN+rVV10", "starting_structure": "a calculated one from the Materials Project"}, "ground_state": {"method": "r²SCAN+rVV10", "program": "our DFT code", "energy_above_hull_meV_per_atom": 0, "magnetic_order_without_4f_moments": "none"}, "notes_on_the_results": {"notes": ["In 10²¹ V/m², Vzz comes out as −6.28 (asymmetry 0.50) at Nd. That isn't given as a value, since the 4f electrons are frozen as a round shell, which leaves out their own gradient.", "By Löwdin's projections, N1's p orbital along the axis of Vzz holds 0.98 electrons, and the two across it 1.07 each on average; N2's p orbital along the axis of Vzz holds 1.15 electrons, and the two across it 0.99 each on average; N3's p orbital along the axis of Vzz holds 0.98 electrons, and the two across it 1.07 each on average. These counts move charge from anions to cations, so they compare only between sites with like neighbours, and to about 0.03 electron. In our tests an imbalance of under 0.2 electron followed the gradient poorly.", "Where the asymmetry is near 1, Vzz's sign and axis say little.", "The remaining notes are on the crystal's structure and ground state.", "Learned potentials relaxed some other structures of this formula and put them higher, and DFT didn't calculate them, so one may still be lower."]}, "run_times": {"this_property": ["Our DFT code, r²SCAN+rVV10 single point with electric field gradients (62 atoms, 72 k-points): 66 s on 16 vCPUs (Intel Xeon).", "Our DFT code, r²SCAN+rVV10 single point (62 atoms, 72 k-points): 70 s on 16 vCPUs (Intel Xeon).", "Together these used 36 vCPU-minutes."]}}